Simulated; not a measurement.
{"formula": "La5AgAu4", "space_group": "P4/mmm", "property": "relaxed structure and formation energy", "method": {"name": "r²SCAN", "program": "our DFT code", "known_error": "On alloys and other crystals with few anions or none in our tests, it missed measured formation enthalpies by 0.05 eV per atom and volumes by 1.5% on average. Its competing phases and elements may have used any of our builds. Put on one zero, their energies agreed within 0.13 meV per atom in nine of ten, but about one magnetic run in fifty ended in another state."}, "notes": ["A learned potential took the relaxation's first steps, and DFT finished it. No distortion of lower symmetry was looked for, except any that an order of spins or orbitals brings, so the crystal may be unstable against one.", "The values with spin–orbit coupling rest on a further run, with no atom moved. All the others leave it out. In our tests on six compounds, our DFT code and VASP differed by 0.01 eV per atom on average in the coupling's effect on the formation energy.", "The hull is built from a list of measured and predicted phases of these elements, in the same method. Most of those were relaxed by a learned potential and then loosely by DFT, which in a few left the potential's cell as it was.", "In our tests the cohesive energies of 22 transition metals missed by 0.4 eV per atom on average, and a compound carries its elements' errors in proportion.", "The states at the Fermi level are averaged over about 0.1 eV.", "A label such as La1 counts that element's sites, in the structure's order.", "The formation energy is relative to double hcp La, fcc Ag and fcc Au.", "Our list of phases has no other structure of this formula, so none was compared."], "structure": {"cell": {"a": 3.775, "c": 18.975}, "sites": [["La", "1a", 0, 0, 0], ["La", "2g", 0, 0, 0.1988], ["La", "2g", 0, 0, 0.3964], ["Ag", "1d", 0.5, 0.5, 0.5], ["Au", "2h", 0.5, 0.5, 0.0997], ["Au", "2h", 0.5, 0.5, 0.3006]], "relaxed_in": "r²SCAN", "before_relaxation": {"source": "a calculated one from the Alexandria database", "space_group": "P4/mmm", "cell": {"a": 3.769, "c": 19.15}, "sites": [["La", "1a", 0, 0, 0], ["La", "2g", 0, 0, 0.1986], ["La", "2g", 0, 0, 0.3961], ["Ag", "1d", 0.5, 0.5, 0.5], ["Au", "2h", 0.5, 0.5, 0.0995], ["Au", "2h", 0.5, 0.5, 0.3005]]}}, "values": {"formation_energy_eV_per_atom": -0.723, "energy_above_hull_meV_per_atom": 51, "cohesive_energy_eV_per_atom": 4.35, "band_gap_eV": 0.0, "states_at_fermi_level_per_eV_per_atom": 0.78, "unenhanced_sommerfeld_coefficient_mJ_per_K2_per_mol_of_atoms": 1.83, "density_g_per_cm3": 9.76, "volume_Å3_per_atom": 27.05, "magnetic_order": "none", "formation_energy_with_spin_orbit_eV_per_atom": -0.739, "band_gap_with_spin_orbit_eV": 0.0, "states_at_fermi_level_with_spin_orbit_per_eV_per_atom": 0.75, "dimensions_of_bonding": 3, "is_polar": false, "nearest_neighbours_Å": {"La–Au": 3.23, "La–Ag": 3.32}, "neighbours": {"La1": "8 Au at 3.27 Å and 6 La (2 at 3.77 and 4 at 3.78 Å)", "La2": "8 Au (4 at 3.26 and 4 at 3.30 Å) and 6 La (1 at 3.75, 1 at 3.77 and 4 at 3.78 Å)", "La3": "4 Au at 3.23 Å, 4 Ag at 3.32 Å and 6 La (1 at 3.75, 4 at 3.78 and 1 at 3.93 Å)", "Ag": "8 La at 3.32 Å, 4 Ag at 3.78 Å and 2 Au at 3.78 Å", "Au1": "8 La (4 at 3.26 and 4 at 3.27 Å) [cube]", "Au2": "8 La (4 at 3.23 and 4 at 3.30 Å)"}, "shortest_distances_of_other_pairs_Å": {"Au–Au": 3.78}, "lowest_mixture_of_other_formulas": [{"formula": "LaAu", "space_group": "Cmcm", "share_of_atoms": 0.6, "formation_energy_eV_per_atom": -0.9, "structure_is_from": "the Materials Project"}, {"formula": "La2AgAu", "space_group": "P2_1/m", "share_of_atoms": 0.4, "formation_energy_eV_per_atom": -0.585, "structure_is_from": "OQMD"}], "energy_above_that_mixture_meV_per_atom": 51}, "notes_on_the_results": {"notes": ["No lower state came from starting with parallel or opposed spins."]}, "run_times": {"relaxation_and_ground_state": ["The learned potential PET-MAD, first guess at the structure, which DFT may not use (10 atoms): 10 s on 4 vCPUs (AMD EPYC).", "Our DFT code, r²SCAN single point, 11 runs (10 atoms): from 13 s (128 k-points, light settings) to 45 s (128 k-points, spin-polarised, light settings) on 4 vCPUs (AMD EPYC), summing to 4.8 min.", "Our DFT code, r²SCAN single point, 2 runs (20 atoms, spin-polarised, light settings): 14 s (81 k-points) and 19 s (64 k-points) on 16 vCPUs.", "Our DFT code, r²SCAN relaxation (10 atoms, 144 k-points, 4 steps): 9 s on 16 vCPUs (AMD EPYC).", "Our DFT code, r²SCAN single point with band energies (10 atoms, 256 k-points, bands at 111 k-points): 17 s on 16 vCPUs (AMD EPYC).", "Our DFT code, r²SCAN single point with density of states (10 atoms, 98 k-points, 784-point k-mesh for the density of states): 45 s on 4 vCPUs (AMD EPYC).", "Our DFT code, r²SCAN+SOC single point with density of states (10 atoms, 98 k-points, 784-point k-mesh for the density of states): 36 s on 16 vCPUs (AMD EPYC).", "Together these used 48 vCPU-minutes."]}}